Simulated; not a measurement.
{"formula": "Rh2CdGa", "space_group": "P4/mmm", "property": "orbital make-up of the electronic states", "method": {"name": "r²SCAN, with Löwdin's projections of the states", "program": "our DFT code", "known_error": "In our tests on 61 crystals, our DFT code and VASP agreed within 0.05 eV on a centre and 1 point on a share nine times in ten, but another choice of orbitals often changes a share by 10 to 60% of itself, and typically moves a centre by 0.1 eV, or by 0.3 for an early metal's d and 0.7 for a metal's p."}, "notes": ["Our DFT code projects the states on free atoms' orbitals, made orthogonal by Löwdin's method, and our own script averages over energy, so counts and shares are approximate.", "A shell's centre is the mean energy of the middle 80% of its filled states, over all its element's atoms, and its marks are the means around their 10% and 90% points. Its count includes its share of the bonds, so a formally empty shell has one too.", "In our tests against measurement (in arXiv:1505.05245 and arXiv:2007.11150), r²SCAN put the d states of Zn and Cd 1.6 to 3.2 eV too high.", "Energies are from the Fermi level, and states are counted down to −12 eV, or −17 for Cd 4d, Ga 4s and Ga 4p. A shell may have gaps between its marks, so its centre is a mean and needn't be a level. Weight in a distant band can pull a mark far out, and the centre too.", "Densities of states are of both spins, and are converged to about 5%, except beside narrow peaks and in dips. Those at the Fermi level are averaged over about 0.1 eV, so beside a steep edge they take in its tail.", "The rest of the states lies in shells that aren't named, such as most elements' outer s, or in no orbital, as between the atoms. Most metals' empty p shells aren't projected on, so their neighbours' counts and shares take in part of that weight."], "structure": {"cell": {"a": 3.035, "c": 6.451}, "sites": [["Rh", "2g", 0, 0, 0.2792], ["Cd", "1c", 0.5, 0.5, 0], ["Ga", "1d", 0.5, 0.5, 0.5]], "relaxed_in": "r²SCAN", "starting_structure": "a calculated one from the Open Quantum Materials Database"}, "values": {"filled_shells": {"Rh 4d": {"electrons_per_atom": 8.6, "centre_eV": -2.17, "lower_mark_eV": -4.5, "upper_mark_eV": -0.7}, "Cd 4d": {"electrons_per_atom": 9.9, "centre_eV": -8.78, "lower_mark_eV": -9.2, "upper_mark_eV": -8.1}, "Ga 4s": {"electrons_per_atom": 1.1, "centre_eV": -7.34, "lower_mark_eV": -9.5, "upper_mark_eV": -3.9}, "Ga 4p": {"electrons_per_atom": 2.1, "centre_eV": -3.96, "lower_mark_eV": -7.6, "upper_mark_eV": -1.1}}, "states_at_the_fermi_level_per_eV_per_atom": 0.32, "mean_states_per_eV_per_atom_in_ranges_from_the_fermi_level": {"−1.5 to 0 eV": 1.08, "−0.3 to 0 eV": 0.37, "0 to 0.3 eV": 0.27, "0 to 1.5 eV": 0.33}, "shares_at_the_fermi_level_percent": {"Rh 4d": 77, "Ga 4p": 10, "Ga 4s": 1, "Cd 4d": 1, "the rest": 11}, "states_at_the_fermi_level_per_eV_per_atom_of_its_element": {"Rh 4d": 0.49, "Cd 4d": 0.012, "Ga 4s": 0.014, "Ga 4p": 0.12}}, "ground_state": {"method": "r²SCAN", "program": "our DFT code", "energy_above_hull_meV_per_atom": 0, "magnetic_order": "none"}, "notes_on_the_results": {"notes": ["Within 1.5 eV of the Fermi level the density of states, per eV and atom and averaged over about 0.1 eV, is highest (1.71) at −1.10 eV. It stays above half of that from −2.53 to −0.58 eV, which reaches beyond those 1.5 eV. Within 1.5 eV of the Fermi level it is lowest (0.19) at +0.35 eV."]}, "run_times": {"this_property": ["Our DFT code, r²SCAN single point with density of states (4 atoms, 864 k-points, 4,840-point k-mesh for the density of states): 13 s on 4 vCPUs (AMD EPYC)."]}}